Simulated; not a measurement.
{"film": "amorphous SiO₂ with one OH group to six Si", "guest": "Ru", "charge": "0", "method": "Plane-wave PAW DFT in our DFT code, at Γ, in fixed periodic cells with one added atom of the guest. Many starts were proposed by a learned potential, and r²SCAN found every structure here, with a cutoff of 330 eV, coarse grids and a held total spin. Energies are single points at those structures, with a free spin and the program's search for lower electronic states, in r²SCAN, r²SCAN+rVV10 and PBEsol at 570 eV, and in HSE06 and DD-PBE0 at 510 eV. (The cutoffs are smooth, and the program's warnings quote their upper ends, 10% higher.) Another method may prefer another site, spin or path than r²SCAN's. DD-PBE0 is PBE0 with 1/ε∞ of exact exchange, here 0.47. A full shell with a wide gap was tested for a magnetic state only in r²SCAN. There is no spin–orbit coupling, and no thermal or zero-point term. A cell's highest filled and lowest empty Kohn–Sham levels are given where they lie at the guest, shifted for its images, which can put them outside the gap.", "cells": "The film is modelled by 5 periodic cells, with no surface, which were chosen from 12 for a low energy and a wide gap. Each was built from chosen groups, with no dangling bond, by Wooten, Winer and Weaire's bond switching on our own rough springs, at a chosen 2.15 g/cm³, so its chemistry is assumed, and a deposited film has more defects. The learned potential PET-MAD-S 1.6 then relaxed each, with or without a brief anneal, and kept whichever of 60 or more local disturbances lowered it, and r²SCAN+rVV10 relaxed it to zero stress. This record uses 3 of them.", "check_against_measurements": "This film and charge haven't been checked. In the method's main check, which it missed, singly charged ions' barriers in SiO₂ and As₂Se₃ were about a quarter too low. Six looser comparisons were from 56% too low to 31% too high, and four disputed or doubtful measurements were missed by factors of 2 to 9.", "known_errors": "Cells' barriers scatter by a median 21% of their mean. A missed chain leaves a barrier too high, and a missed site too low. Searched twice as hard from another seed, 11 barriers under 2.8 eV moved by a mean of 7% (37% at worst). Higher ones are usually too high: 11 moved by a mean of 12% (39% at worst), mostly downwards. The RPA, at r²SCAN's structures, differed from 113 full shells' barriers by a mean of 4%, and VASP's r²SCAN from 14 barriers by 1%. In cells four times as large, 9 barriers at charge +1 moved by a mean of 1.4%, and 3 other saddles weren't found again. Real films have rarer and deeper traps, and other defects, than a few small cells do.", "film_alone": {"atoms_in_a_cell": {"Si": 36, "O": 75, "H": 6}, "density_g_per_cm3": 2.2, "r²SCAN_permittivity_at_Γ_as_a_median_of_three_cells": {"static": 3.94, "optical": 2.13}, "gap_at_Γ_eV": {"r²SCAN": 6.36, "r²SCAN+rVV10": 6.23, "PBEsol": 5.64, "HSE06": 7.5, "DD-PBE0": 10.59}}, "definitions": "A cell's barrier is the highest top on the lowest chain of hops found that takes the guest from its lowest site to a site at least 10 Å away, and counts from the lowest site. The search, in r²SCAN, pulled the guest from the low sites in many directions, ran elastic bands between some of them, converged the saddles that mattered, and relaxed to both sides of each. The other methods were run only at the first site and r²SCAN's one or two highest tops, so they can miss their own highest. It's that atom's own barrier, with no field and no other defect. The charge is the whole cell's, and the barrier has no correction for its images. The film's strain energy is that of its atoms as they stand, with the guest taken away, over the untouched film. Its lasting change compares the last site with the first, each emptied and relaxed. Two of the film's atoms count as bonded up to 0.33 Å over their covalent radii's sum, unless both are Si, Ge, B or P and they share two or more N, O or C neighbours. A bond is listed as broken or made only if their distance also changes by over 0.5 Å, and a metal's contacts with metals, Si or Ge aren't listed.", "this_charge's_mean_energy_over_the_stablest_at_mid-gap_eV": {"r²SCAN": 0.0, "HSE06": 0.29}, "mean_barrier_eV": {"r²SCAN": 2.31, "r²SCAN+rVV10": 2.3, "PBEsol": 2.43, "HSE06": 2.28, "DD-PBE0": 2.17}, "methods_spread_percent_of_r²SCAN's": 11, "methods_agree_on_the_cells'_order": false, "rates": {"about": "log₁₀ of the rate a second of such a move, from each method's mean barrier, with an assumed prefactor of 10¹³ a second, no field, and the film and the charge unchanged. An error of 0.2 eV is 1.5 powers of ten at 400 °C.", "100 °C": {"r²SCAN": -18.2, "r²SCAN+rVV10": -18.1, "PBEsol": -19.8, "HSE06": -17.8, "DD-PBE0": -16.3, "r²SCAN's_slowest_and_fastest_cells": [-24.0, -7.2]}, "400 °C": {"r²SCAN": -4.3, "r²SCAN+rVV10": -4.2, "PBEsol": -5.2, "HSE06": -4.1, "DD-PBE0": -3.2, "r²SCAN's_slowest_and_fastest_cells": [-7.5, 1.8]}}, "by_cell": {"cell 1": {"search": "16 paths that a learned potential proposed, 529 pulls (78 of them drawing together atoms of the film that had lost a bond) and 12 bands met 388 sites and 62 converged saddles, in 25,245 force calls, of which the last 7,907 gained little or nothing.", "barrier_eV": {"r²SCAN": 2.74, "r²SCAN+rVV10": 2.72, "PBEsol": 2.83, "HSE06": 2.87, "DD-PBE0": 2.83}, "r²SCAN": {"lowest_site": {"film's_bonds_changed": {"broken": {"Si–O": 1, "O–H": 1}, "made": {"O–H": 1}}, "neighbours_Å": "O 2.02, O 2.12, O 2.17, O 2.20, Si 2.23", "guest's_Bader_charge_e": 0.25, "cell's_moment_μB": 0, "highest_filled_level": {"over_the_film's_valence_edge_eV": 3.77, "share_on_the_guest": 0.8}, "film's_strain_energy_eV": 6.61, "atoms_within_3.6_Å_of_the_guest_xyz": "O 1.97 -0.14 -0.42; O 0.06 0.18 -2.11; O 0.18 -0.06 2.17; O -1.98 0.88 0.39; Si -1.26 -1.82 0.28; H 1.04 0.12 -2.15; H -0.25 -0.64 -2.52; H -1.92 1.85 0.37; O 1.22 2.21 1.41; Si 0.99 1.26 2.70; O -1.75 -1.80 1.90; Si -3.13 0.04 -0.47; O -2.76 -1.52 -0.41; Si -1.17 -0.70 2.89; Si 3.42 -0.57 0.04; O -0.95 -3.40 0.01"}, "highest_top": {"distance_from_the_lowest_site_Å": 9.9, "film's_bonds_changed_since_then": {"broken": {"O–H": 2}, "made": {"Si–O": 1, "O–H": 1}}, "neighbours_Å": "H 1.54, O 2.11, O 2.13, O 2.27, O 2.30, Si 2.50", "guest's_Bader_charge_e": 0.74, "cell's_moment_μB": 0.0, "guest's_Hirshfeld_moment_μB": 0.01, "highest_filled_level": {"over_the_film's_valence_edge_eV": 2.5, "share_on_the_guest": 0.71}, "lowest_empty_level": {"over_the_film's_valence_edge_eV": 4.33, "share_on_the_guest": 0.72}, "film's_strain_energy_eV": 6.99, "atoms_within_3.6_Å_of_the_guest_xyz": "H -0.03 0.67 1.39; O 2.04 0.52 0.02; O -1.22 1.49 -0.90; O 0.15 -2.24 0.36; O -1.52 -1.02 -1.39; Si -1.40 -2.07 -0.12; Si -1.69 0.44 -2.10; O -2.31 -1.36 1.01; Si 2.09 2.20 0.21; O 0.87 2.95 -0.55; Si -0.73 3.06 -0.75; Si 3.20 -0.70 -0.18; O -0.62 0.63 -3.26; O 2.61 -2.15 0.21; Si 1.44 -3.27 0.15"}, "hops": [{"top_eV": 1.82, "top_is": "the highest point of a pull or a band, as no saddle converged", "neighbours_at_the_top_Å": "O 1.99, O 2.12, Si 2.25, O 2.26, O 2.30", "next_site_eV": 0.58, "neighbours_there_Å": "O 2.00, O 2.12, O 2.22, O 2.26, Si 2.28", "guest_moves_Å": 0.6, "film's_largest_move_Å": 1.4, "lesser_sites_passed": 1}, {"top_eV": 2.11, "neighbours_at_the_top_Å": "H 1.69, O 2.12, O 2.14, O 2.21, Si 2.41", "next_site_eV": 0.09, "neighbours_there_Å": "H 1.57, O 2.07, O 2.13, O 2.14, O 2.24, O 2.45", "guest_moves_Å": 0.4, "film's_largest_move_Å": 2.7, "lesser_sites_passed": 1}, {"top_eV": 1.51, "neighbours_at_the_top_Å": "H 1.54, O 1.93, O 2.13, O 2.22, Si 2.45", "next_site_eV": 0.56, "neighbours_there_Å": "H 1.57, O 2.00, O 2.07, O 2.49", "guest_moves_Å": 2.0, "film's_largest_move_Å": 1.6, "lesser_sites_passed": 7}, {"top_eV": 2.01, "top_is": "the highest point of a pull or a band, as no saddle converged", "neighbours_at_the_top_Å": "H 1.55, O 2.13, O 2.17", "next_site_eV": 0.81, "neighbours_there_Å": "H 1.54, O 2.07, O 2.22, O 2.26", "guest_moves_Å": 2.6, "film's_largest_move_Å": 2.9}, {"top_eV": 2.41, "neighbours_at_the_top_Å": "H 1.54, O 2.13, O 2.62, O 2.62, O 2.68", "next_site_eV": 1.98, "neighbours_there_Å": "H 1.54, O 2.10, O 2.18, O 2.25, O 2.48", "guest_moves_Å": 5.9, "film's_largest_move_Å": 4.1, "lesser_sites_passed": 6}, {"top_eV": 2.74, "neighbours_at_the_top_Å": "H 1.54, O 2.11, O 2.13, O 2.27, O 2.30, Si 2.50", "next_site_eV": 2.26, "neighbours_there_Å": "H 1.53, O 2.12, O 2.12, O 2.18, O 2.18, Si 2.38", "guest_moves_Å": 1.3, "film's_largest_move_Å": 1.8, "lesser_sites_passed": 1}], "film's_bonds_changed_at_the_end": {"broken": {"O–H": 2}, "made": {"Si–O": 1, "O–H": 1}}, "lasting_change_in_the_film_eV": 2.17}}, "cell 2": {"search": "12 paths that a learned potential proposed, 486 pulls (32 of them drawing together atoms of the film that had lost a bond) and 19 bands met 266 sites and 55 converged saddles, in 19,776 force calls, of which the last 3,756 gained little or nothing. It had gone on from a lower site that was found after it first ended.", "barrier_eV": {"r²SCAN": 2.7, "r²SCAN+rVV10": 2.72, "PBEsol": 3.1, "HSE06": 2.46, "DD-PBE0": 2.17}, "r²SCAN": {"lowest_site": {"film's_bonds_changed": {"broken": {"Si–O": 1, "O–H": 1}}, "neighbours_Å": "H 1.57, O 1.90, O 1.91, Si 2.32, O 2.33", "guest's_Bader_charge_e": 0.72, "cell's_moment_μB": 2.0, "guest's_Hirshfeld_moment_μB": 1.53, "highest_filled_level": {"over_the_film's_valence_edge_eV": 1.91, "share_on_the_guest": 0.76}, "lowest_empty_level": {"over_the_film's_valence_edge_eV": 3.83, "share_on_the_guest": 0.65}, "film's_strain_energy_eV": 10.41, "atoms_within_3.6_Å_of_the_guest_xyz": "H 1.36 -0.03 0.78; O -0.92 -0.77 1.47; O 0.69 0.98 -1.49; Si 0.64 -2.10 -0.74; O -2.16 0.01 -0.89; H -2.76 -0.53 -0.37; O -0.31 -2.44 -2.02; Si -0.62 -0.89 3.04; O 2.21 -2.11 -1.19; Si 1.67 1.10 -2.76; O 0.38 -3.42 0.19; Si -2.47 0.40 -2.47"}, "highest_top": {"distance_from_the_lowest_site_Å": 2.2, "film's_bonds_changed_since_then": {"made": {"Si–O": 1}}, "neighbours_Å": "H 1.55, O 2.37, O 2.47, O 2.52, O 2.52", "guest's_Bader_charge_e": 0.74, "cell's_moment_μB": 2.0, "guest's_Hirshfeld_moment_μB": 1.92, "highest_filled_level": {"over_the_film's_valence_edge_eV": 3.69, "share_on_the_guest": 0.81}, "lowest_empty_level": {"over_the_film's_valence_edge_eV": 5.27, "share_on_the_guest": 0.43}, "film's_strain_energy_eV": 5.57, "atoms_within_3.6_Å_of_the_guest_xyz": "H 1.21 0.38 -0.88; O -1.30 -1.33 -1.47; O 0.56 -1.16 2.11; O -0.70 2.15 1.12; O -1.13 1.81 -1.34; H -2.01 -1.82 -1.03; O 1.52 -0.88 -2.45; O 0.94 -2.86 0.07; Si -1.75 2.59 -0.06; Si 0.75 -2.76 1.67; O -0.97 0.75 3.24; Si -0.09 -0.57 3.54"}, "hops": [{"top_eV": 1.55, "top_is": "the highest point of a pull or a band, as no saddle converged", "neighbours_at_the_top_Å": "H 1.57, O 1.88, O 2.06, Si 2.37", "next_site_eV": 0.75, "neighbours_there_Å": "H 1.57, O 1.88, O 2.04, O 2.37, Si 2.38", "guest_moves_Å": 0.3, "film's_largest_move_Å": 0.9}, {"top_eV": 2.7, "neighbours_at_the_top_Å": "H 1.55, O 2.37, O 2.47, O 2.52, O 2.52", "next_site_eV": 1.45, "neighbours_there_Å": "O 1.91, O 2.15, Si 2.27", "guest_moves_Å": 3.0, "film's_largest_move_Å": 3.2, "lesser_sites_passed": 5}, {"top_eV": 2.63, "neighbours_at_the_top_Å": "H 2.20, O 2.22, O 2.36, O 2.59", "next_site_eV": 1.91, "neighbours_there_Å": "O 1.92, O 2.12, Si 2.31", "guest_moves_Å": 3.5, "film's_largest_move_Å": 1.4, "lesser_sites_passed": 5}, {"top_eV": 2.65, "neighbours_at_the_top_Å": "O 2.06, O 2.24, O 2.58", "next_site_eV": 0.85, "neighbours_there_Å": "H 1.56, O 1.94, O 2.22", "guest_moves_Å": 3.7, "film's_largest_move_Å": 1.5, "lesser_sites_passed": 4}, {"top_eV": 2.05, "neighbours_at_the_top_Å": "H 1.55, O 1.91, O 2.07, Si 2.44, O 2.67", "next_site_eV": 1.02, "neighbours_there_Å": "H 1.55, O 1.89, O 1.92, Si 2.35", "guest_moves_Å": 3.1, "film's_largest_move_Å": 2.0, "lesser_sites_passed": 3}, {"top_eV": 2.23, "neighbours_at_the_top_Å": "H 1.68, O 1.88, Si 2.34", "next_site_eV": 1.37, "neighbours_there_Å": "O 1.92, O 2.19, Si 2.31, O 2.56", "guest_moves_Å": 1.5, "film's_largest_move_Å": 1.5, "lesser_sites_passed": 1}], "film's_bonds_changed_at_the_end": {"broken": {"Si–O": 1}, "made": {"Si–O": 1, "O–H": 1}}, "lasting_change_in_the_film_eV": -0.06}}, "cell 3": {"search": "278 pulls and 10 bands met 151 sites and 24 converged saddles, in 9,468 force calls, of which the last 3,781 gained little or nothing.", "barrier_eV": {"r²SCAN": 1.5, "r²SCAN+rVV10": 1.46, "PBEsol": 1.36, "HSE06": 1.51, "DD-PBE0": 1.52}, "r²SCAN": {"lowest_site": {"film's_bonds_changed": {"broken": {"O–H": 1}}, "neighbours_Å": "H 1.58, O 1.94, O 2.19, O 2.48", "guest's_Bader_charge_e": 0.83, "cell's_moment_μB": 2.0, "guest's_Hirshfeld_moment_μB": 1.78, "highest_filled_level": {"over_the_film's_valence_edge_eV": 3.76, "share_on_the_guest": 0.75}, "lowest_empty_level": {"over_the_film's_valence_edge_eV": 4.96, "share_on_the_guest": 0.76}, "film's_strain_energy_eV": 5.67, "atoms_within_3.6_Å_of_the_guest_xyz": "H 0.97 -1.24 0.20; O 1.27 1.05 -1.03; O -1.64 -1.13 0.90; O -0.95 2.23 -0.48; O 1.04 0.90 2.62; Si -2.56 -1.56 -0.42; O -1.25 1.05 -2.80; O -3.00 -0.29 -1.34; Si 2.69 1.06 -1.71; O -1.68 -2.56 -1.37; Si -0.93 2.46 -2.10; Si -1.98 -1.12 2.53; Si 0.78 2.47 2.39; O -0.79 2.76 2.06; O -0.61 -0.99 3.38"}, "highest_top": {"distance_from_the_lowest_site_Å": 9.5, "film's_bonds_changed_since_then": {"made": {"Si–O": 1}}, "neighbours_Å": "H 1.53, O 2.12, O 2.21, O 2.46, O 2.48", "guest's_Bader_charge_e": 0.75, "cell's_moment_μB": 2.0, "guest's_Hirshfeld_moment_μB": 1.74, "highest_filled_level": {"over_the_film's_valence_edge_eV": 3.06, "share_on_the_guest": 0.76}, "lowest_empty_level": {"over_the_film's_valence_edge_eV": 4.72, "share_on_the_guest": 0.75}, "film's_strain_energy_eV": 6.12, "atoms_within_3.6_Å_of_the_guest_xyz": "H -1.49 0.25 -0.28; O 0.94 1.57 -1.08; O -1.00 -0.94 1.73; O -0.69 -1.29 -1.97; O 0.38 -2.44 0.15; H -1.12 -0.33 2.46; Si 0.49 2.70 0.00; O 1.10 2.14 1.42; Si 0.06 -2.21 1.73; Si -0.53 -2.71 -1.20; O -1.11 2.82 0.06; O 2.87 0.16 1.78; O 0.89 0.32 -3.32; O 1.37 -1.85 2.59; Si -0.29 -0.73 -3.46; Si -2.54 2.44 0.71"}, "hops": [{"top_eV": 1.35, "neighbours_at_the_top_Å": "H 1.54, O 2.23, O 2.58, O 2.67", "next_site_eV": 1.02, "neighbours_there_Å": "H 1.55, O 2.17, O 2.21, O 2.52", "guest_moves_Å": 4.4, "film's_largest_move_Å": 2.4, "lesser_sites_passed": 2}, {"top_eV": 1.18, "neighbours_at_the_top_Å": "H 1.55, O 2.16, O 2.31, O 2.51", "next_site_eV": 0.51, "neighbours_there_Å": "H 1.57, O 2.18, O 2.19, O 2.43", "guest_moves_Å": 2.6, "film's_largest_move_Å": 3.1, "lesser_sites_passed": 2}, {"top_eV": 1.5, "neighbours_at_the_top_Å": "H 1.53, O 2.12, O 2.21, O 2.46, O 2.48", "next_site_eV": 0.85, "neighbours_there_Å": "H 1.54, O 2.12, O 2.25, O 2.43", "guest_moves_Å": 4.3, "film's_largest_move_Å": 5.0, "lesser_sites_passed": 2}], "film's_bonds_changed_at_the_end": {"made": {"Si–O": 1}}, "lasting_change_in_the_film_eV": 0.78}}}, "doubts": ["Some of these results are doubtful; see the notes after them."], "notes_on_the_results": {"doubts": ["In cell 1 the guest leaves the film damaged, so a lower way probably exists, which may be a collective one.", "In cell 3 the guest leaves the film damaged, so a lower way probably exists, which may be a collective one."]}, "run_times": ["further relaxations at one charge, in r²SCAN at the searches' cutoff, in our DFT code, 3 runs (118 atoms): 159 to 232 s each on one H200.", "a stretch of the search for hops, in r²SCAN at the searches' cutoff, in our DFT code, 5 runs (118 atoms): 327 to 3,212 s each on one H200.", "searches for saddles and their ends with a learned potential, and not DFT, 6 runs (118 atoms): 268 to 681 s each on one shared H100.", "saddles from proposed paths, in r²SCAN at the searches' cutoff, in our DFT code, 2 runs (118 atoms): 252 to 569 s each on one H200.", "bands that could complete a lower chain, in r²SCAN at the searches' cutoff, in our DFT code, 2 runs (118 atoms): 34 to 165 s each on one H100.", "single points in r²SCAN, with the search for lower states, in our DFT code, 12 runs (117 to 118 atoms): 104 to 1,837 s each on 8 vCPUs (AMD EPYC, AMD EPYC 9755).", "single points in r²SCAN, then r²SCAN+rVV10, then PBEsol, with the search for lower states, in our DFT code, 8 runs (118 atoms): 234 to 1,076 s each on 8 vCPUs (AMD EPYC, AMD EPYC 9755).", "single points in HSE06, then DD-PBE0, with the search for lower states, in our DFT code, 5 runs (118 atoms): 37 to 104 s each on one H200.", "relaxations of the film with the guest taken out, in r²SCAN at the searches' cutoff, in our DFT code, 4 runs (117 atoms): 410 to 770 s each on 4 vCPUs (AMD EPYC, AMD EPYC 9755).", "a stretch of the search for hops, in r²SCAN at the searches' cutoff, in our DFT code, 2 runs (118 atoms): 1,204 to 1,321 s each on one H100.", "saddles from proposed paths, in r²SCAN at the searches' cutoff, in our DFT code (118 atoms): 373 s on one H100.", "single points in HSE06, then DD-PBE0, with the search for lower states, in our DFT code, 3 runs (118 atoms): 43 to 58 s each on one H100."]}